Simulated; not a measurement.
{"property": "formation energy and charge levels of a defect in a 2D semiconductor or insulator", "host": "monolayer GaSe (GaSe type)", "formula": "GaSe", "defect": "an interstitial of Fe inside the layer", "symbol": "Fe_i", "series": ["Interstitials in monolayer GaSe, with what is put in changing", "Monolayers with Fe as an interstitial, with the host changing"], "method": "Plane-wave PAW DFT in our DFT code, on a free-standing monolayer that repeats only in its plane, with no symmetry and no vibrations. r²SCAN+rVV10 made 120 rough relaxations in a cell of 48 sites at one k-point, from different sites, remade bonds, random moves and net spins, and from the lowest neutral shapes among 120 relaxations in a learned potential. The search had no starts from the learned potential PET-MAD. In 3,051 other cases its starts gave a neutral form over 0.1 eV (4% of a typical gap) below the other first starts' in 1.0%, and such a form of another defect in 2.4%. That test covered only neutral states. r²SCAN+rVV10 relaxed the lowest few at each charge in the main cell of 144 sites at Γ, and HSE06, which has no dispersion here, relaxed the lowest few of those, and each charge's shape at the next. r²SCAN+rVV10 also tried HSE06's lowest. rev-vdW-DF2 relaxed only r²SCAN+rVV10's lowest, or failing that HSE06's. Each of these three functionals has its own lattice, which is held. Forces were brought under 0.025 eV/Å. The charges from −2 to +2 were tried. The screened hybrid is a single point on HSE06's structure. It is r²SCAN with a share of exact exchange that follows the sheet's calculated screening, from 13% at short range to 100% at long range. Spin–orbit coupling is only in the values that name it, which are single points with any moment along the normal. Each listed charge's lowest state in the main cell was tested by our DFT code's search for lower electronic states. A charged cell is corrected to a lone defect by our own form of the dielectric-slab correction (after Komsa and others, Phys. Rev. X 4, 031044), with r²SCAN+rVV10's static polarisabilities and the far atoms' potentials.", "lab_check_and_known_error": "This kind missed its lab check for levels, sites and ionisation energies, and passed it for the type of doping. The levels were measured by tunnelling in Mo and W dichalcogenides on substrates, while these sheets are free, and are themselves uncertain by 0.1 to 0.35 eV. With spin–orbit shifts added, HSE06's one-electron levels missed 21 measured depths by 0.30 eV on average (14% of the gap, against a mark of 10%), mostly by being shallower, and ordered 87% of clearly different pairs rightly. Its charge transition levels missed 12 by 0.29 eV (15%), the screened hybrid's by 0.27 (14%), and both ordered only 55% rightly. HSE06 had the measured type of doping in 24 of 26 cases, and the site, shape or spin in 10 of 14, some of them measured on thicker crystals, and two hosts' ionisation energies missed by 3% on average. Before doubtful measurements were set aside those were 25 of 29, 10 of 15 and, for three hosts, 6%. No formation energy was checked against a measurement. In r²SCAN+rVV10, and mostly in Mo and W dichalcogenides, a cell about twice as large moved formation energies and levels by 0.02 eV on average (under 1% of the mean energy or gap), though a shallow carrier's can move by 0.2. In that functional VASP repeated 49 formation energies to 0.02 eV on average (0.7% of their mean size), and 99 levels to under 0.01 eV (0.3% of the gap). In 59 cases from across this kind, a search with three times the starts found an HSE06 state that was over 0.1 eV lower (4% of a typical gap) at 10 of 195 charges, by up to 0.85 eV, though at none in a Mo or W dichalcogenide.", "definitions": "A defect counts as named while its guests stay near their sites and no other atom leaves its own by most of a bond. Other defects of the same atoms, such as swaps, weren't searched in full. Charge transition levels are thermodynamic, between the lowest shapes and spins found at each charge, and include the weakly screened energy of charging a sheet in vacuum. Of the band gaps, only the screened hybrid's and G₀W₀'s have that energy too, so a level just beyond another method's edge (a negative depth) can be inside a free sheet's gap. The screened hybrid's depths can be a few tenths of an eV too large, as its gap is mostly wider than G₀W₀'s and lacks spin–orbit coupling. A substrate or a dielectric would narrow the gap, and make donors and acceptors shallower. A carrier spreads over the cell if its mean weight on the outer half of the atoms is over 60% of that on all. A charge that is only such a carrier isn't counted, and a method that doesn't hold a charge has no value for its levels. A defect that is positive at mid-gap acts as a donor, and one that is negative as an acceptor, while a neutral one may still be a deep trap. There two charges are given where a level lies within 0.1 eV, and a neutral defect's spread carrier counts as given up. The screening length is 2π times the in-plane polarisability. One-electron levels are Kohn–Sham eigenvalues above that method's valence band, aligned by the far atoms with no charge correction. They're among the ten bands on either side of the last filled one, less those that spread over the cell. Without spin or spin–orbit coupling each holds two electrons. HSE06's solid reservoirs have r²SCAN+rVV10's cells, which are scaled to its own minimum unless they hold layers, chains or molecules. In a limit that is rich in one of the host's elements, the monolayer sets the other's, and no further compound is considered. A method in which the monolayer is unstable against its elements has no such limits. Heights count from the bent sheet, and nearest atoms are in Å from the defect's middle, with z along the normal. Moments are Hirshfeld's. A small v is a vacancy.", "notes": ["The functionals differ over magnetic metals, and HSE06 suits them least, so formation energies from metallic Fe are less sure, though the levels don't rest on that. In HSE06, r²SCAN+rVV10 and rev-vdW-DF2 that metal has 2.9, 2.6 and 2.1 μB, and a cohesion of 3.3, 4.9 and 5.0 eV an atom.", "Fe_i(-1) is counted, in r²SCAN+rVV10 and the runs that start from it, with a net spin of 1 μB and another shape. There: One Fe lies in the sheet's middle plane, in line with a site of Se along the normal, with 6 Ga at 2.37 Å and 2 Se at 2.83 Å.", "In HSE06 the level to the charge -2 lies well inside the conduction band, and isn't listed.", "In the screened hybrid the charge +2 isn't listed as stable, since it's the lowest only at Fermi levels where the perfect sheet itself traps carriers, or within 0.05 eV of those."], "host_values": {"lattice_constants_Å": {"HSE06": [3.776], "r²SCAN+rVV10": [3.751], "rev-vdW-DF2": [3.793]}, "bonds_in_HSE06_Å": {"Ga–Ga": [2.46], "Ga–Se": [2.47]}, "band_gap_eV": {"HSE06": 2.85, "screened hybrid": 3.74, "r²SCAN+rVV10": 2.59, "rev-vdW-DF2": 1.86, "r²SCAN+rVV10 with spin–orbit coupling": 2.57, "G₀W₀ from r²SCAN, on HSE06's structure": 3.68}, "valence_band_from_the_vacuum_eV": {"HSE06": -6.31, "screened hybrid": -6.79, "r²SCAN+rVV10": -6.08, "rev-vdW-DF2": -6.02, "r²SCAN+rVV10 with spin–orbit coupling": -6.06}, "static_screening_length_in_r²SCAN+rVV10_Å": 37.5, "carriers_trapped_by_the_perfect_sheet": {"about": "In the same cells and methods, the sheet with no defect was searched for a pair of holes or of electrons that traps itself, from joined atoms and broken bonds, and in HSE06 for a single carrier, from a few distortions. A positive depth means that they are lower trapped than in the band, and a negative one that the state is metastable. No barrier to trapping was calculated, and none of this was checked against a measurement.", "states": [{"carriers": "two electrons", "structure_in_HSE06": "One Ga lies 0.44 Å inwards and 0.91 Å sideways from a site of Ga, with 2 Ga at 2.42 and 2.65 Å and 2 Se at 2.49 Å. From it, that site's other neighbours are 1 Se at 3.48 Å. One Ga lies 0.45 Å inwards and 0.92 Å sideways from a site of Ga, with 2 Ga at 2.42 and 2.65 Å and 2 Se at 2.48 and 2.50 Å. From it, that site's other neighbours are 1 Se at 3.50 Å. Those two sites are 4.51 Å apart.", "transition": "(0/-2)", "below_the_conduction_band_eV": {"HSE06": -0.55, "screened hybrid": -0.11, "r²SCAN+rVV10": -0.57}}, {"carriers": "a hole", "structure_in_HSE06": "No bond is made or broken. The largest moment is 0.08 μB, on Se.", "transition": "(+1/0)", "above_the_valence_band_eV": {"HSE06": -0.27, "screened hybrid": 0.17}}, {"carriers": "two holes", "structure_in_HSE06": "Of the host's atoms, these have drawn apart: Ga–Ga from 2.46 to 4.26 Å.", "transition": "(+2/0)", "above_the_valence_band_eV": {"HSE06": -0.57, "screened hybrid": -0.21, "r²SCAN+rVV10": -0.91}}]}, "formation_energy_eV_per_formula_unit": {"HSE06": -1.42, "r²SCAN+rVV10": -1.26, "rev-vdW-DF2": -1.06}}, "formation_energy_when_neutral_eV": {"from bcc Fe": {"HSE06": 1.86, "r²SCAN+rVV10": 1.96, "rev-vdW-DF2": 1.91}}, "energy_released_as_the_free_neutral_atom_joins_the_sheet_eV": {"HSE06": 1.48, "r²SCAN+rVV10": 2.93, "rev-vdW-DF2": 3.12}, "charge_with_the_Fermi_level_at_mid_gap": {"HSE06": "+1 or 0", "screened hybrid": "0", "r²SCAN+rVV10": "0", "rev-vdW-DF2": "0"}, "charges_stable_within_the_gap": {"HSE06": [1, 0, -1], "screened hybrid": [1, 0, -1]}, "charge_transition_levels": [{"transition": "(+2/+1)", "from_the_vacuum_eV": {"HSE06": -6.67, "screened hybrid": -6.78, "r²SCAN+rVV10": -6.82, "rev-vdW-DF2": -6.85, "r²SCAN+rVV10 with spin–orbit coupling": -6.81}, "above_the_valence_band_eV": {"HSE06": -0.36, "screened hybrid": 0.01, "r²SCAN+rVV10": -0.74, "rev-vdW-DF2": -0.83, "r²SCAN+rVV10 with spin–orbit coupling": -0.76}, "below_the_conduction_band_eV": {"HSE06": 3.2, "screened hybrid": 3.73, "r²SCAN+rVV10": 3.33, "rev-vdW-DF2": 2.69, "r²SCAN+rVV10 with spin–orbit coupling": 3.33}, "notes_on_the_results": {"caution": ["In HSE06 and the screened hybrid the perfect sheet's own level for trapped holes is deeper than this one or within 0.2 eV of it, so in this step the defect holds them little better, if at all."]}}, {"transition": "(+1/0)", "from_the_vacuum_eV": {"HSE06": -4.98, "screened hybrid": -5.14, "r²SCAN+rVV10": -5.39, "rev-vdW-DF2": -5.67, "r²SCAN+rVV10 with spin–orbit coupling": -5.38}, "above_the_valence_band_eV": {"HSE06": 1.33, "screened hybrid": 1.65, "r²SCAN+rVV10": 0.69, "rev-vdW-DF2": 0.35, "r²SCAN+rVV10 with spin–orbit coupling": 0.67}, "below_the_conduction_band_eV": {"HSE06": 1.52, "screened hybrid": 2.08, "r²SCAN+rVV10": 1.9, "rev-vdW-DF2": 1.51, "r²SCAN+rVV10 with spin–orbit coupling": 1.9}}, {"transition": "(0/-1)", "caution": "Some of these results are doubtful; see the notes after them.", "from_the_vacuum_eV": {"HSE06": -3.82, "screened hybrid": -3.73, "r²SCAN+rVV10": -3.85, "rev-vdW-DF2": -4.29, "r²SCAN+rVV10 with spin–orbit coupling": -3.85}, "above_the_valence_band_eV": {"HSE06": 2.49, "screened hybrid": 3.06, "r²SCAN+rVV10": 2.23, "rev-vdW-DF2": 1.72, "r²SCAN+rVV10 with spin–orbit coupling": 2.21}, "below_the_conduction_band_eV": {"HSE06": 0.36, "screened hybrid": 0.68, "r²SCAN+rVV10": 0.36, "rev-vdW-DF2": 0.14, "r²SCAN+rVV10 with spin–orbit coupling": 0.36}, "notes_on_the_results": {"caution": ["At the charge -1, r²SCAN+rVV10 has another shape or spin than HSE06, and rev-vdW-DF2 starts from that."]}}], "agreement_of_the_methods": "HSE06, r²SCAN+rVV10 and rev-vdW-DF2 agree on the sign of the formation energy from the elements, and span 0.10 eV, or 5% of the largest. HSE06, screened hybrid, r²SCAN+rVV10 and rev-vdW-DF2 agree on its charge at mid-gap, though a level lies close to there. From the vacuum, the 4 functionals' (+2/+1) levels span 0.18 eV, or 6% of HSE06's gap. From the vacuum, the 4 functionals' (+1/0) levels span 0.69 eV, or 24% of HSE06's gap. From the vacuum, the 4 functionals' (0/-1) levels span 0.56 eV, or 20% of HSE06's gap.", "states": [{"charge": 2, "method": "HSE06", "net_spin_μB": 4, "structure": "One Fe lies in the sheet's middle plane, in line with a site of Se along the normal, with 2 Se at 2.38 Å and 6 Ga at 2.70 Å.", "largest_moments_μB": ["Fe 3.23", "Se 0.13", "Se 0.13"], "Bader_charges_e": ["Fe +0.64"], "one_electron_levels_in_the_gap_eV": {"HSE06": ["2.57 (×2): up, empty, 53% on Ga, 38% on Se, 10% on Fe", "2.63 (×2): up, empty, 49% on Ga, 48% on Se", "2.84 (×2): up, empty, 54% on Se, 45% on Ga", "1.19: down, empty, 44% on Ga, 30% on Fe, 26% on Se", "1.77: down, empty, 59% on Fe, 28% on Se, 13% on Ga", "1.81: down, empty, 60% on Fe, 27% on Se, 13% on Ga", "1.91: down, empty, 54% on Fe, 29% on Ga, 18% on Se", "2.61: down, empty, 54% on Se, 45% on Ga", "2.69: down, empty, 55% on Ga, 38% on Se, 7% on Fe", "2.77: down, empty, 56% on Ga, 37% on Se, 7% on Fe"], "r²SCAN+rVV10 with spin–orbit coupling": ["0.58: empty", "0.64: empty", "0.74: empty", "0.98: empty", "2.12: empty", "2.16: empty", "2.25: empty", "2.29 (×3): empty", "2.32: empty", "2.42 (×2): empty", "2.52: empty"]}, "charge_correction_eV": 2.94, "nearest_atoms": ["Fe 0.00 0.00 0.00", "Se 0.00 -0.02 2.37", "Se 0.00 -0.02 -2.38", "Ga -0.01 -2.37 -1.29", "Ga -0.01 -2.37 1.29", "Ga -2.09 1.12 1.29", "Ga -2.09 1.12 -1.29", "Ga 2.09 1.13 -1.29", "Ga 2.09 1.13 1.29"], "next_states_found": [{"higher_by_eV": {"HSE06": 0.41}, "net_spin_μB": 2, "structure": "One Fe lies 0.07 Å from the sheet's middle plane, in line with a site of Se along the normal, with 2 Se at 2.41 and 2.50 Å and 6 Ga at 2.59 (×3) and 2.65 (×3) Å."}]}, {"charge": 1, "method": "HSE06", "net_spin_μB": 3, "structure": "One Fe lies 0.11 Å from the sheet's middle plane, in line with a site of Se along the normal, with 2 Se at 2.50 and 2.67 Å and 6 Ga at 2.53 (×3) and 2.61 (×3) Å.", "largest_moments_μB": ["Fe 2.71"], "Bader_charges_e": ["Fe +0.31"], "one_electron_levels_in_the_gap_eV": {"HSE06": ["0.05: up, filled, 56% on Se, 32% on Ga, 12% on Fe", "2.48 (×2): down, empty, 38% on Ga, 32% on Fe, 30% on Se", "2.51: down, empty, 54% on Ga, 31% on Se, 16% on Fe"], "r²SCAN+rVV10 with spin–orbit coupling": ["0.04: filled", "0.10: filled", "1.52 (×2): empty", "1.81: empty", "2.43 (×3): empty"]}, "charge_correction_eV": 0.74, "nearest_atoms": ["Fe 0.00 0.00 -0.12", "Se 0.00 0.01 -2.61", "Ga 0.00 -2.22 -1.33", "Ga 1.93 1.12 -1.32", "Ga -1.93 1.12 -1.33", "Ga 0.00 -2.18 1.30", "Ga 1.89 1.10 1.30", "Ga -1.90 1.10 1.30", "Se 0.00 0.01 2.55"], "next_states_found": [{"higher_by_eV": {"HSE06": 0.01}, "net_spin_μB": 3, "structure": "One Fe lies in the sheet's middle plane, with 6 Ga at 2.43 (×2) and 2.73 (×4) Å and 2 Se at 2.51 Å."}, {"higher_by_eV": {"HSE06": 0.25}, "net_spin_μB": 3, "structure": "One Fe lies in the sheet's middle plane, in line with a site of Se along the normal, with 2 Se at 2.33 Å and 6 Ga at 2.71 (×5) and 2.73 Å."}]}, {"charge": 0, "method": "HSE06", "net_spin_μB": 2, "structure": "One Fe lies in the sheet's middle plane, in line with a site of Se along the normal, with 6 Ga at 2.45 (×5) and 2.47 Å and 2 Se at 2.81 Å.", "largest_moments_μB": ["Fe 2.16"], "Bader_charges_e": ["Fe -0.01"], "one_electron_levels_in_the_gap_eV": {"HSE06": ["0.03 (×2): up, filled, 62% on Se, 34% on Ga", "0.14: up, filled, 54% on Se, 25% on Ga, 21% on Fe", "0.37: down, filled, 55% on Fe, 29% on Se, 16% on Ga", "0.40: down, filled, 59% on Fe, 27% on Se, 14% on Ga", "0.69: down, filled, 62% on Fe, 19% on Ga, 19% on Se", "2.78: down, empty, 49% on Ga, 31% on Se, 20% on Fe"], "r²SCAN+rVV10 with spin–orbit coupling": ["0.04: filled", "0.11: filled", "0.36 (×2): filled", "0.48: filled", "0.80: filled", "2.09: empty", "2.56: empty"]}, "nearest_atoms": ["Fe 0.00 0.00 0.00", "Ga -1.71 1.11 1.36", "Ga 0.10 -2.03 1.36", "Ga 0.10 -2.03 -1.37", "Ga -1.70 1.11 -1.37", "Ga 1.80 1.04 -1.32", "Ga 1.80 1.04 1.32", "Se 0.06 0.03 2.81", "Se 0.06 0.03 -2.81"], "next_states_found": [{"higher_by_eV": {"HSE06": 0.99}, "net_spin_μB": 2, "structure": "One Ga lies 0.45 Å from the sheet's middle plane, bridging two atoms, with 1 Fe at 2.34 Å, 3 Ga at 2.51 and 2.71 (×2) Å and 2 Se at 2.75 Å. One Fe lies 0.18 Å outwards and 0.41 Å sideways from a site of Ga, with 2 Ga at 2.34 and 2.69 Å and 3 Se at 2.36 and 2.62 (×2) Å. Its moments are opposed (a broken-symmetry state), so this isn't a true gap between multiplets."}]}, {"charge": -1, "method": "HSE06", "net_spin_μB": 3, "structure": "One Ga lies 0.36 Å from the sheet's middle plane, with 1 Fe at 2.42 Å, 5 Ga at 2.51, 2.74 (×2) and 2.92 (×2) Å and 2 Se at 2.79 Å. One Fe lies 0.18 Å outwards and 0.46 Å sideways from a site of Ga, with 3 Se at 2.38 and 2.63 (×2) Å and 2 Ga at 2.42 and 2.57 Å.", "largest_moments_μB": ["Fe 2.99", "Se 0.05"], "Bader_charges_e": ["Ga +0.27", "Fe +0.51"], "one_electron_levels_in_the_gap_eV": {"HSE06": ["0.06: up, filled, 64% on Se, 36% on Ga", "0.29: up, filled, 62% on Se, 26% on Ga, 12% on Fe", "0.93: up, filled, 53% on Ga, 38% on Se, 9% on Fe", "0.03: down, filled, 64% on Se, 33% on Ga", "0.06: down, filled, 64% on Se, 36% on Ga", "0.28: down, filled, 41% on Se, 34% on Ga, 25% on Fe", "0.71: down, filled, 76% on Fe, 14% on Se, 10% on Ga", "1.35: down, filled, 43% on Ga, 32% on Fe, 25% on Se"], "r²SCAN+rVV10 with spin–orbit coupling": ["0.03 (×4): filled", "0.12: filled", "0.22: filled", "0.60: filled", "0.66 (×2): filled", "0.70: filled", "0.75: filled", "1.55: filled", "1.59: filled"]}, "charge_correction_eV": 0.72, "nearest_atoms": ["Ga -0.94 0.55 0.40", "Fe 0.94 -0.55 1.45", "Ga 0.80 -0.46 -1.12", "Se 2.71 -1.57 2.67", "Se -1.38 -1.38 2.37", "Se 0.50 1.88 2.37", "Ga -1.40 3.10 1.29", "Ga -3.38 -0.34 1.28", "Ga -1.35 2.96 -1.18", "Ga -3.24 -0.31 -1.18", "Se 0.54 1.84 -2.33", "Se -1.32 -1.39 -2.33", "Ga 2.48 -3.55 1.27", "Ga 4.31 -0.37 1.27", "Se -3.30 1.91 2.40", "Ga 2.39 2.93 1.24", "Ga -1.35 -3.54 1.24", "Se -3.26 1.88 -2.33"], "next_states_found": [{"higher_by_eV": {"HSE06": 0.25}, "net_spin_μB": 1, "structure": "One Fe lies in the sheet's middle plane, in line with a site of Se along the normal, with 6 Ga at 2.39 Å and 2 Se at 2.84 Å. Its moments are opposed (a broken-symmetry state), so this isn't a true gap between multiplets."}, {"higher_by_eV": {"HSE06": 0.56}, "net_spin_μB": 3, "structure": "One Fe lies in the sheet's middle plane, in line with a site of Se along the normal, with 6 Ga at 2.41 (×2), 2.42 (×2), 2.44 and 2.64 Å and 1 Se at 2.69 Å."}]}], "lowest_neutral_shapes_of_the_search": [{"method": "r²SCAN+rVV10, roughly, in the small cell", "above_the_lowest_eV": 0.0, "net_spin_μB": 2, "structure": "One Fe lies in the sheet's middle plane, in line with a site of Se along the normal, with 6 Ga at 2.43 Å and 2 Se at 2.79 Å."}, {"method": "r²SCAN+rVV10, roughly, in the small cell", "above_the_lowest_eV": 0.39, "net_spin_μB": 2, "structure": "One Fe lies in the sheet's middle plane, in line with a site of Se along the normal, with 6 Ga at 2.36 (×2), 2.69 (×3) and 2.71 Å and 2 Se at 2.43 Å."}, {"method": "r²SCAN+rVV10, roughly, in the small cell", "above_the_lowest_eV": 0.46, "net_spin_μB": 2, "structure": "One Fe lies 0.46 Å from the sheet's middle plane, in line with a site of Se along the normal, with 6 Ga at 2.36 (×3), 2.52 (×2) and 2.54 Å and 1 Se at 2.37 Å."}, {"method": "r²SCAN+rVV10, roughly, in the small cell", "above_the_lowest_eV": 1.01, "net_spin_μB": 2, "structure": "One Fe lies 0.55 Å from the sheet's middle plane, in a hollow, with 6 Ga at 2.36 (×2), 2.38, 2.58, 2.60 and 2.63 Å and 3 Se at 2.92 and 2.95 (×2) Å."}], "run_times": ["r²SCAN+rVV10 single point in our DFT code (48 atoms): 17 s on 4 vCPUs (AMD EPYC).", "r²SCAN+rVV10 rough relaxations of the search, up to eight in turn, in our DFT code, 24 runs (49 atoms): 118 to 2,786 s each on 4 vCPUs (AMD EPYC 9755).", "relaxations with a learned potential, and not DFT (49 atoms): 6 s on one shared H100.", "r²SCAN+rVV10 single point in our DFT code, 7 runs (144 to 145 atoms): 81 to 688 s each on 16 vCPUs (AMD EPYC, AMD EPYC 9755).", "r²SCAN+rVV10 relaxation in our DFT code, 14 runs (145 atoms): 524 to 1,894 s each on 16 vCPUs (AMD EPYC 9755, Intel Xeon 6975P-C).", "HSE06 single point in our DFT code (144 atoms): 14 s on one H200.", "HSE06 relaxation in our DFT code, 22 runs (145 atoms): 24 to 92 s each on one H100.", "HSE06 search for a lower electronic state in our DFT code, 6 runs (145 atoms): 81 to 140 s each on one H100.", "r²SCAN+rVV10 search for a lower electronic state in our DFT code, in which at least one calculation stopped for want of memory, 5 runs (145 atoms): 689 to 1,238 s each on 16 vCPUs (AMD EPYC 9755).", "r²SCAN+rVV10 search for a lower electronic state in our DFT code, 5 runs (145 atoms): 30 to 51 s each on one H100.", "screened hybrid single point in our DFT code (144 atoms): 58 s on one H200.", "screened hybrid single point with a search for a lower electronic state in our DFT code, 5 runs (145 atoms): 278 to 411 s each on one H100.", "rev-vdW-DF2 single point in our DFT code (144 atoms): 47 s on 16 vCPUs (AMD EPYC).", "rev-vdW-DF2 relaxation with a search for a lower electronic state in our DFT code, 5 runs (145 atoms): 752 to 1,077 s each on 16 vCPUs (AMD EPYC 9755).", "r²SCAN+rVV10 spin–orbit single point in our DFT code (144 atoms): 21 s on one H200.", "r²SCAN+rVV10 spin–orbit single point with a search for a lower electronic state in our DFT code, 5 runs (145 atoms): 69 to 162 s each on one H100."]}